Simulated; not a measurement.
{"formula": "YCoSn2", "space_group": "Immm", "property": "optical response and colour of a metal", "method": {"name": "r²SCAN", "program": "dft", "known_error": "In our tests on 21 metals, its reflectance near 633 nm missed the measured one by 4 percentage points in the median, but by 19 to 28 in copper, TiN and AuAl₂, and in an earlier test by 38 in VN."}, "notes": ["The spectrum is that of independent particles, without local fields or spin–orbit coupling. The free electrons' damping isn't calculated, but taken as 0.1 eV. The transitions between bands are smeared by 0.1 eV, and their lifetimes, which would smooth peaks and dips, are left out.", "A reflectance is a flat surface's at normal incidence, and the colour is that of its mirror reflection in daylight. They and ε are means over polarisations. The film is free-standing and has that mean ε, and the sunlight is AM1.5G. The sphere is far smaller than the wavelength, and a value for a range is a mean over photon energy.", "The lowest plasmon is taken as the first energy at which ε₁ rises through zero with an ε₂ under 2, or under 5 if that zero is sharp. The strongest peak of energy loss can lie far higher. Over 8 eV ε₁ often grazes zero, so the plasmon can be many eV wide, and another zero could have counted. Its energy hasn't been tested against measurement.", "The remaining notes are on the crystal's structure and ground state.", "r²SCAN puts the magnetic metals Cr, Fe and Co too low in energy beside many of their compounds, so one that has been made can seem unstable, most of all where that element is among its competing phases."], "structure": {"cell": {"a": 4.438, "b": 9.277, "c": 16.638}, "sites": [["Y", "4g", 0, 0.2308, 0], ["Y", "4i", 0, 0, 0.2097], ["Co", "8l", 0, 0.2512, 0.3535], ["Sn", "4i", 0, 0, 0.4137], ["Sn", "4j", 0.5, 0, 0.0835], ["Sn", "8l", 0, 0.3335, 0.1968]], "relaxed_in": "r²SCAN", "starting_structure": "a calculated one from the Alexandria database"}, "values": {"unscreened_plasma_energy_of_free_electrons_eV": 2.57, "least_unscreened_plasma_energy_over_polarisations_eV": 1.42, "polarisation_of_plasmon_and_onset": "along a", "lowest_plasmon_eV": 14.88, "interband_onset_eV": null, "reflectance_percent": {"450 nm": 46, "550 nm": 47, "633 nm": 47, "650 nm": 47}, "permittivity_at_633_nm": {"ε1": 7.1, "ε2": 18}, "interband_ε2": {"0.5 eV": 47, "0.75 eV": 36, "1 eV": 25, "1.25 eV": 19, "1.5 eV": 17, "2 eV": 18, "3 eV": 17, "5 eV": 11}, "colour_CIELAB": {"L*": 74, "a*": 0, "b*": 1, "C*": 1}, "sunlight_absorbed_by_an_opaque_piece_percent": 49, "daylight_through_a_10_nm_film_percent": 25, "width_of_hyperbolic_range_eV": 0.0, "absorption_of_a_small_sphere_in_water_um2_per_um3": {"400 to 700 nm": 12, "700 to 1350 nm": 5.9}, "mean_interband_ε2_from_800_to_2500_nm": 27}, "ground_state": {"method": "r²SCAN", "program": "dft", "energy_above_hull_meV_per_atom": 80, "magnetic_order": "none"}, "notes_on_the_results": {"notes": ["The free electrons' plasma energy is 2.57 eV (3.9 along a, 1.4 along b and 1.7 along c). The plasmon is given for light polarised along a, where the crystal conducts best. That polarisation's ε₁ first rises through zero at 1.00 eV, but with an ε₂ of 15 that is too damped to count as a plasmon. The lowest zero that is sharp, or has little loss, is the plasmon at 14.88 eV.", "For light polarised along a, the ε₂ of the transitions between bands is already over 1 at 0.3 eV, the lowest energy that is looked at, so no onset is given. A clear window, in which it stays under 1 just above the plasmon, is looked for only where the plasmon lies under 5 eV.", "At 633 nm, depending on the polarisation, it reflects 44% along a, 50% along b and 47% along c, a contrast of 6 points.", "The absorption of a small sphere of it in water has no strong, clear peak between 0.5 and 5 eV, but rises to 49 μm² per μm³ by 5 eV. The sphere's plasmon needs ε₁ near −3.5 and a small ε₂.", "From 0.3 eV, the lowest energy that is looked at, to 1.30 eV, ε₁ is negative for one polarisation and positive for another, and that is the widest of several such stretches. But to count as hyperbolic it has to be larger in size than ε₂ in both, and no such range is 0.05 eV wide. Within that stretch it comes nearest at 0.72 eV, where ε is −15 + 22i along a, 15 + 33i along b and 4.6 + 60i along c."]}, "run_times": {"this_property": ["r²SCAN single point with independent-particle optics (16 atoms, 192 k-points, 96-point k-mesh for the optics, 251 bands, k·p interpolation between the k-points): 2.5 min on 16 vCPUs (Intel Xeon)."]}}